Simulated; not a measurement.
{"formula": "C6H14O9", "space_group": "C2/c", "property": "spin–orbit splittings at the band edges", "method": {"name": "r²SCAN with spin–orbit coupling", "program": "dft", "known_error": "In our tests on 11 semiconductors with no atom heavier than tellurium, r²SCAN's split-off energies were typically 5% under the measured ones (in Carrier and Wei, arXiv:cond-mat/0403409), while its gaps are usually too narrow, and its spin splittings have had only one test against measurement (Sakano et al., arXiv:1205.3005)."}, "notes": ["The bands, and so the gap, were made self-consistent with spin–orbit coupling, with no atom moved.", "The crystal has an inversion, which with time reversal keeps every level twofold, so no band's spins are split.", "Coordinates of k are in the reciprocal axes of the conventional cell.", "The remaining notes are on the crystal's structure and ground state.", "In a crystal of molecules, the gap in r²SCAN+rVV10 was typically 35 to 45% narrower than by G₀W₀ in our tests."], "structure": {"cell": {"a": 7.261, "b": 9.096, "c": 13.699, "beta": 92.72}, "sites": [["C", "8f", 0.057, 0.042, 0.401], ["C", "8f", 0.1437, 0.0137, 0.0777], ["C", "8f", 0.1838, 0.0455, 0.9715], ["H", "8f", 0.0279, 0.4967, 0.8321], ["H", "8f", 0.0669, 0.2643, 0.6692], ["H", "8f", 0.0814, 0.0114, 0.3257], ["H", "8f", 0.083, 0.1595, 0.4099], ["H", "8f", 0.1111, 0.3101, 0.2578], ["H", "8f", 0.1645, 0.1634, 0.9601], ["H", "8f", 0.1723, 0.4804, 0.04], ["O", "4e", 0, 0.3705, 0.25], ["O", "8f", 0.0607, 0.4075, 0.8717], ["O", "8f", 0.1543, 0.1839, 0.6872], ["O", "8f", 0.1995, 0.1341, 0.5904], ["O", "8f", 0.244, 0.106, 0.1453]], "relaxed_in": "r²SCAN+rVV10", "starting_structure": "a measured one from the Crystallography Open Database"}, "values": {"r²SCAN_gap_without_the_coupling_eV": 5.31, "r²SCAN_gap_with_the_coupling_eV": 5.31, "valence_top_at": "zone-boundary point k = (0, 1, 0)", "conduction_bottom_at": "near k = (0.25, 0, 0.08)", "valence_spin_splitting_meV": 0, "valence_spin_splitting_coefficient_α_eV_Å": 0, "conduction_spin_splitting_meV": 0, "conduction_spin_splitting_coefficient_α_eV_Å": 0}, "ground_state": {"method": "r²SCAN+rVV10", "program": "dft", "energy_above_hull_meV_per_atom": 511, "magnetic_order": "none"}, "notes_on_the_results": {"notes": ["Without the coupling, neither edge is a threefold level that lies clear of the other bands, so no split-off energy is given.", "The remaining notes are on the crystal's structure and ground state.", "Its volume ends 5% smaller than in the measured structure from which it began. The calculation leaves out thermal and zero-point expansion."]}, "run_times": {"this_property": ["r²SCAN single point, 2 runs (58 atoms): 6 s (24 k-points) and 11 s (100 k-points) on 16 vCPUs (AMD EPYC).", "r²SCAN single point with band energies, 2 runs (58 atoms, 24 k-points): 8 s (bands at 26 k-points) and 18 s (bands at 82 k-points) on 16 vCPUs (AMD EPYC).", "r²SCAN+SOC single point with band energies (58 atoms, 24 k-points, with a search for the band edges over many further k-points): 16 s on 16 vCPUs (AMD EPYC).", "Together these used 16 vCPU-minutes."]}}